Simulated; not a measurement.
{"formula": "LiY3Si2O8F2", "space_group": "C2/c", "property": "Bader charges", "method": {"name": "r²SCAN, with Bader's analysis of the density", "program": "our DFT code", "known_error": "In our tests on over 100 crystals, our DFT code's and VASP's mean charges of an element differed by 0.01 e in the median, and by about 0.3 e at most, in perchlorates, where our DFT code's match a calculation with all the electrons."}, "notes": ["A Bader charge is not an oxidation state: in a salt it's usually smaller, and in an alloy it also counts how the atoms share the space.", "Our own script averages the atoms' charges, and gives any maximum of the density on a bond between two like atoms of a non-metal or metalloid to those atoms.", "The remaining notes are on the crystal's structure and ground state.", "The gap in r²SCAN is typically 20 to 30% too narrow, by our tests."], "structure": {"cell": {"a": 17.666, "b": 4.882, "c": 11.624, "beta": 131.18}, "sites": [["Li", "4c", 0.25, 0.25, 0], ["Y", "4e", 0, 0.7147, 0.25], ["Y", "8f", 0.1237, 0.2978, 0.5917], ["Si", "8f", 0.1405, 0.2736, 0.2948], ["O", "8f", 0.036, 0.4142, 0.1401], ["O", "8f", 0.1324, 0.0579, 0.7876], ["O", "8f", 0.1495, 0.4219, 0.4298], ["O", "8f", 0.2243, 0.3954, 0.2908], ["F", "8f", 0.0748, 0.1086, 0.9792]], "relaxed_in": "r²SCAN", "starting_structure": "a measured one from the Crystallography Open Database"}, "values": {"mean_charges_e": {"Li": 0.92, "Y": 2.33, "Si": 3.3, "O": -1.61, "F": -0.83}, "mean_basin_volumes_Å3": {"Li": 3.6, "Y": 12.0, "Si": 2.8, "O": 14.6, "F": 13.5}}, "ground_state": {"method": "r²SCAN", "program": "our DFT code", "energy_above_hull_meV_per_atom": 0, "magnetic_order": "none"}, "run_times": {"this_property": ["Our DFT code, r²SCAN single point with Bader charges (32 atoms, 120 k-points): 20 s on 16 vCPUs (AMD EPYC)."]}}